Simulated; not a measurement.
{"subject": "Diffusion of one Si adatom on hydroxylated α-Al₂O₃(0001), with 15.3 bridging OH per nm²", "series": ["Adatoms on hydroxylated α-Al₂O₃(0001), with 15.3 bridging OH per nm², in which the adatom changes"], "substrate": "The cell has Al₄₉H₂₁O₈₄ and one adatom, in 12.58 × 12.58 Å at 120°, and is 23.0 Å high. The slab was cut from the bulk crystal, with 4 Al–O₃–Al layers, of which the lowest is held. Each outer Al was replaced by three H. Its back is bare. Its lattice constants are r²SCAN+rVV10's. Its hydroxyls are in one of three equivalent ordered patterns, so any difference between directions belongs to that pattern, and not to the threefold crystal. The clean slab was relaxed in each semilocal method, also from one random shake, which found nothing lower by over 0.02 eV.", "method": {"r²SCAN+rVV10": "Plane-wave PAW in the DFT code, with a cutoff of 570 eV (the middle of a smooth one), 2 × 2 k-points centred on Γ, Gaussian smearing of 0.01 eV extrapolated to zero, and a dipole correction. Spin is collinear, with a free moment. Each site and saddle is converged to 0.03 eV/Å on DFT's own forces, and each saddle's DFT curvature along its path is negative or nearly zero, unless a doubt says otherwise. Forces had an SCF tolerance of 1e-6 eV an atom, which is looser than the default. Each energy had the default, and the program's search for lower electronic states.", "rev-vdW-DF2": "Converged in the same way in the same cell, with a cutoff of 510 eV. Its points began at r²SCAN+rVV10's, and it had no search of its own for other sites or paths.", "PBEsol": "Converged in the same way in the same cell, with a cutoff of 510 eV. Its points began at r²SCAN+rVV10's, and it had no search of its own for other sites or paths.", "HSE06+D3(BJ)": "Single points on r²SCAN+rVV10's structures, at 510 eV, with the search for lower electronic states. D3 has its published weights, under which its coefficients can jump along a path, so the barriers are HSE06's without it. Only each route's highest saddle was repeated.", "search": "The learned potential PET-MAD-S v1.6.0, corrected to this case's 243 r²SCAN+rVV10 points, proposed the structures. From 16 unlike places it found 58 sites and traced 72 paths between sites. Exchange with the surface's atoms isn't covered. Every energy here is DFT's, but which sites a saddle joins, and the stability of each point in other directions, rest on that corrected potential. Two uncorrected potentials also relaxed starts on and between the surface's caps. DFT tried 4 proposals of theirs, which gave a site under the lowest until then. Routes that stop at a minimum beneath the surface weren't sought.", "left_out": "The energies have no zero-point or thermal part, and no spin–orbit coupling. The cell is neutral, and the surface has no defects but those named."}, "known_errors": ["Against 87 measured barriers on flat faces, mostly of metals, r²SCAN+rVV10's median error is 26% (0.08 eV), more often too high than too low, which misses our mark of 20%. Between cases that share an adatom or a substrate and differ by over 0.1 eV, it has the right order in 169 of 186 pairs, with a mean error of 47% of the mean difference. The measurements have errors too, and those of different laboratories sometimes differ severalfold. Only 9 of them aren't on metals (Ge(001), Si(001), TiO2(110), graphene), and there the median error is 31% (0.09 eV), or 26% in PBEsol.", "Against 26 measured adsorption energies of metal atoms, nearly all on metals, r²SCAN+rVV10's median error is 26% (0.53 eV; always guessing the measured median gives 15%), and it binds too strongly in 21. That misses our mark of 10%.", "A harder search from other starts, begun on another potential, was made for 19 random cases of this sort (4 slower ones, on the less symmetric faces above all, had not ended, and may do worse). It changed 1 of 18 barriers by over 0.03 eV (+0.12 eV), and 3 more had a value in only one of the searches. Rearranged structures are only met by chance, and it met one over 0.1 eV below the usual search's lowest in 4 of those cases. In one its lowest site was 0.1 eV (3%) lower.", "Thicker or wider slabs of this sort weren't tried with an adatom."], "meanings": "An adsorption energy is from the clean slab and the free atom, and is negative where the atom binds. A barrier for hopping is the highest saddle on the lowest route that was found from the adatom's lowest site to a copy of it, less that site's energy. A structure counts as rearranged, and not as a site, if an atom of the slab has left its place, or if the adatom lies over 2 Å below where it would touch the slab from above (by covalent radii). Hydrogen isn't counted in that height, and at a site the hydrogens may have turned, and one may have left its atom, by up to 4.2 Å.", "doubts": ["Some of these results are doubtful; see the notes after them."], "energies_eV": {"adsorption energy": {"r²SCAN+rVV10": -3.824, "rev-vdW-DF2": -3.803, "PBEsol": -3.937, "HSE06+D3(BJ)": -3.884}, "adsorption energy in the rearranged structure": {"r²SCAN+rVV10": -5.763}}, "not_found": ["r²SCAN+rVV10 has no barrier for hopping in the easiest direction, as its search ended with no route whose site and highest saddle it had both matched to converged ones."], "agreement_between_methods": ["The adsorption energy spans 0.134 eV among these 4 methods, or 3% of their mean size.", "They agree on the sign of each energy that more than one of them gives."], "sites_and_saddles_in_r²SCAN+rVV10": {"lowest site": {"nearest_neighbours_A": "1 H at 1.57, 1 O at 1.69, 1 O at 1.96", "height_over_the_clean_slab's_outermost_atom_A": 0.56, "most_displaced_atom_of_the_slab_but_any_H_that_keeps_its_bond": "H, by 1.83 Å, with its neighbours 1 H at 1.46, 1 Si at 1.57 Å", "adatom's_Bader_charge_e": 1.61, "adatom's_Hirshfeld_moment_muB": 0.0, "highest_filled_and_lowest_empty_level_at_the_sampled_k_points_from_the_vacuum_eV": {"r²SCAN+rVV10": [-4.3, -0.91], "HSE06+D3(BJ)": [-4.71, -0.88]}, "atoms_around_the_adatom_A": "Si 0.00 0.00 0.00; H 0.01 1.46 0.57; O -0.99 0.16 -1.37; O 1.43 0.43 -1.27; H -0.09 2.32 -0.61; H 0.96 -2.32 -0.56; H 2.13 1.11 -1.12; O 0.76 -2.15 -1.49; H -1.33 -2.03 -1.36; Al 0.08 1.09 -2.71; O -0.15 2.56 -1.55; Al 1.92 -1.05 -2.34; Al -2.55 0.53 -2.26; H -3.29 -0.88 -0.56; O 0.54 -0.53 -3.55; O -2.09 -2.63 -1.40; H -2.24 2.69 -1.40; H 3.60 -1.31 -0.54; O -2.98 2.07 -1.41; O -3.68 -0.60 -1.39; O 3.44 -1.49 -1.46; O -1.47 1.48 -3.59"}, "rearranged structure": {"energy_over_the_lowest_site_eV": -1.939, "nearest_neighbours_A": "2 H at 1.48, 1 O at 1.64, 1 O at 1.65", "height_over_the_clean_slab's_outermost_atom_A": 0.36, "most_displaced_atom_of_the_slab_but_any_H_that_keeps_its_bond": "H, by 2.11 Å, with its neighbours 1 Si at 1.48 Å", "adatom's_Bader_charge_e": 3.09, "adatom's_Hirshfeld_moment_muB": 0.0, "highest_filled_and_lowest_empty_level_at_the_sampled_k_points_from_the_vacuum_eV": {"r²SCAN+rVV10": [-6.37, -0.91]}, "atoms_around_the_adatom_A": "Si 0.00 0.00 0.00; H 1.02 -0.46 0.97; H -1.11 0.52 0.83; O 0.47 1.12 -1.10; O -0.50 -1.13 -1.10; O 2.00 -0.90 -1.29; H -1.81 1.43 -1.21; Al 0.66 -0.37 -2.54; H 2.57 -0.14 -1.15; O -2.48 0.73 -1.28; Al -2.00 -0.84 -2.08; Al 1.52 2.22 -2.07; H 0.36 -3.22 -1.16; O -0.92 0.11 -3.37; O 3.09 1.73 -1.23; O -3.12 -1.95 -1.20; O -1.46 3.39 -1.21; O 1.83 0.81 -3.36; H 3.29 2.14 -0.38; H 0.89 3.84 -0.33; O 1.28 -3.54 -1.24; Al 2.41 -2.45 -2.11; O 1.04 -1.95 -3.39; H -1.40 3.84 -0.36; O 1.17 3.79 -1.24"}}, "clean_surface": {"band_edges_on_a_Γ_centred_3x3_mesh_from_the_vacuum_eV": {"r²SCAN+rVV10": [-5.57, -0.57], "HSE06+D3(BJ)": [-6.32, -0.63]}, "the_same_at_the_k_points_of_the_adatom's_runs,_which_can_miss_the_edges": {"r²SCAN+rVV10": [-5.57, -0.57], "HSE06+D3(BJ)": [-6.32, -0.63]}}, "free_atom": {"moment_muB": {"r²SCAN+rVV10": 2.0, "rev-vdW-DF2": 2.0, "PBEsol": 2.0, "HSE06+D3(BJ)": 2.0}}, "notes_on_the_results": {"doubts": ["The search in r²SCAN+rVV10 stopped at its limit of paths or time, with rival routes untraced, so a barrier may be too high.", "The search met a structure in which the atom has gone beneath the surface, or displaced or reacted with its atoms, and which is 1.94 eV lower in r²SCAN+rVV10. So any barriers are those of a metastable adatom, and the barrier to that structure, which wasn't calculated, may be lower.", "At the lowest site one O–H bond has gone from 0.96 to 2.54 Å, with that H 1.57 Å from the adatom. So the adsorption energy includes a partial or whole reaction with the surface, and a hop may break and remake such bonds."]}, "run_times": ["r²SCAN+rVV10 relaxation of a clean slab (154 atoms): 145 s on 16 vCPUs (AMD EPYC).", "search for sites and paths on the learned potential PET-MAD-S v1.6.0 (155 atoms): 19,580 s on 16 vCPUs (AMD EPYC).", "r²SCAN+rVV10 single points that steer the search in the DFT code, 24 runs (155 atoms): 218 to 1,881 s each on 16 vCPUs (AMD EPYC, AMD EPYC 9755, Intel Xeon, Intel Xeon 6975P-C).", "search for sites and paths on the learned potential PET-MAD-S v1.6.0, corrected to the DFT points so far, 6 runs (155 atoms): 17,098 to 26,125 s each on 16 vCPUs (AMD EPYC, Intel Xeon).", "r²SCAN+rVV10 single points that steer the search in the DFT code, 29 runs (155 atoms): 14 to 47 s each on one H100.", "r²SCAN+rVV10 points that settle a minimum, and its search for lower states, in the DFT code, 12 runs (155 atoms): 42 to 157 s each on one H100.", "r²SCAN+rVV10 points that settle a saddle, and its search for lower states, in the DFT code, 16 runs (155 atoms): 48 to 145 s each on one H100.", "search for sites between the caps, on the learned potential PET-MAD-S v1.6.0 (155 atoms): 236 s on 16 vCPUs (AMD EPYC).", "search for sites between the caps, on the learned potential PET-OMat-S v1.0.0 (155 atoms): 191 s on 16 vCPUs (Intel Xeon).", "r²SCAN+rVV10 single point of a clean slab, with the search for lower states, in the DFT code (154 atoms): 167 s on 16 vCPUs (AMD EPYC).", "r²SCAN+rVV10 states of a free atom in the DFT code (1 atoms): 167 s on 8 vCPUs (AMD EPYC).", "r²SCAN+rVV10 single point of a clean slab, for its band edges, in the DFT code (154 atoms): 8 s on one H200.", "rev-vdW-DF2 relaxation of a clean slab, 2 runs (154 atoms): 82 to 162 s each on 16 vCPUs (AMD EPYC, Intel Xeon).", "rev-vdW-DF2 points that settle a minimum, and its search for lower states, in the DFT code, 2 runs (155 atoms): 46 to 48 s each on one H100.", "PBEsol relaxation of a clean slab, 2 runs (154 atoms): 75 to 232 s each on 16 vCPUs (Intel Xeon).", "PBEsol points that settle a minimum, and its search for lower states, in the DFT code, 2 runs (155 atoms): 40 to 41 s each on one H100.", "rev-vdW-DF2 single point of a clean slab, with the search for lower states, in the DFT code (154 atoms): 185 s on 16 vCPUs (Intel Xeon).", "rev-vdW-DF2 states of a free atom in the DFT code (1 atoms): 146 s on 8 vCPUs (AMD EPYC).", "PBEsol single point of a clean slab, with the search for lower states, in the DFT code (154 atoms): 157 s on 16 vCPUs (Intel Xeon).", "PBEsol states of a free atom in the DFT code (1 atoms): 57 s on 8 vCPUs (AMD EPYC).", "HSE06+D3(BJ) single point of a clean slab, with the search for lower states, in the DFT code (154 atoms): 50 s on one H100.", "HSE06+D3(BJ) states of a free atom in the DFT code (1 atoms): 137 s on 8 vCPUs (AMD EPYC).", "HSE06+D3(BJ) single point of a clean slab, for its band edges, in the DFT code (154 atoms): 14 s on one H100.", "HSE06+D3(BJ) single points, with the search for lower states, in the DFT code (155 atoms): 31 s on one H100."]}